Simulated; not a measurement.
{"formula": "BaFe2F8", "space_group": "C2", "property": "relaxed structure and formation energy", "method": {"name": "r²SCAN+U (U = 2.5 eV on Fe)", "program": "dft", "known_error": "On oxides and halides with a U in our tests, it missed measured formation enthalpies by 0.03 eV per atom and volumes by 1% on average. Its competing phases and elements may have used any of our builds. Put on one zero, their energies agreed within 0.13 meV per atom in nine of ten, but about one magnetic run in fifty ended in another state."}, "notes": ["A learned potential took the relaxation's first steps, and DFT finished it. No distortion of lower symmetry was looked for, except any that an order of spins or orbitals brings, so the crystal may be unstable against one.", "The hull is built from a list of measured and predicted phases of these elements, in the same method. Most of those were relaxed by a learned potential and then loosely by DFT, which in a few left the potential's cell as it was.", "The energies of the metals with a U, and of O₂, F₂ and Cl₂, each have a shift that is fitted to measured formation enthalpies.", "In our tests on fluorides of Cr and Co, the method favoured the metal's higher valence by about 0.2 eV per metal atom, which bears on the energy above the hull.", "A label such as F1 counts that element's sites, in the structure's order.", "The formation energy is relative to bcc Ba, Fe's fitted energy and F₂'s fitted energy.", "Our list of phases has no other structure of this formula, so none was compared.", "In our tests on five chlorides and bromides, the gap in r²SCAN with a U was up to 1.5 eV too narrow. We have tested no fluoride, whose gap may be several eV too narrow.", "r²SCAN+U can choose the wrong magnetic order, or give one to a crystal that really has none."], "structure": {"cell": {"a": 13.879, "b": 4.686, "c": 4.757, "beta": 98.74}, "sites": [["Ba", "2a", 0, 0, 0], ["Fe", "4c", 0.1948, 0.6517, 0.7176], ["F", "4c", 0.0909, 0.4765, 0.8725], ["F", "4c", 0.099, 0.8903, 0.5159], ["F", "4c", 0.2017, 0.3788, 0.4191], ["F", "4c", 0.2039, 0.933, 0.0372]], "relaxed_in": "r²SCAN+U (U = 2.5 eV on Fe)", "before_relaxation": {"source": "a guess, made by putting other elements into another crystal's structure, and relaxing or resizing it with learned potentials", "space_group": "C2", "cell": {"a": 13.802, "b": 4.676, "c": 4.756, "beta": 98.83}, "sites": [["Ba", "2a", 0, 0, 0], ["Fe", "4c", 0.1943, 0.6468, 0.7171], ["F", "4c", 0.0905, 0.4752, 0.8751], ["F", "4c", 0.0989, 0.8855, 0.5136], ["F", "4c", 0.1997, 0.3696, 0.4215], ["F", "4c", 0.2026, 0.9348, 0.033]]}}, "values": {"formation_energy_eV_per_atom": -3.092, "energy_above_hull_meV_per_atom": 4, "band_gap_eV": 3.9, "gap_is_direct": true, "least_direct_gap_eV": 3.9, "density_g_per_cm3": 4.35, "volume_Å3_per_atom": 13.9, "magnetic_order": "antiferromagnetic", "kind_of_order_is_decided_in_this_method": true, "net_moment_μB_per_formula_unit": 0.0, "dimensions_of_bonding": 3, "is_polar": true, "nearest_neighbours_Å": {"Fe–F": 1.88, "Ba–F": 2.67}, "neighbours": {"Ba": "10 F at 2.67 to 2.90 Å", "Fe": "6 F at 1.88 to 2.00 Å [FeF₆ octahedron, angles 86 to 97°]", "F1": "1 Fe at 1.90 Å and 2 Ba at 2.68 and 2.87 Å", "F2": "1 Fe at 1.88 Å and 2 Ba at 2.67 and 2.90 Å", "F3": "2 Fe at 1.92 and 1.98 Å (136° apart)", "F4": "2 Fe at 1.97 and 2.00 Å (138° apart) and 1 Ba at 2.83 Å"}, "shortest_distances_of_other_pairs_Å": {"Ba–Fe": 3.59, "Fe–Fe": 3.62}, "lowest_mixture_of_other_formulas": [{"formula": "BaFeF5", "space_group": "P2_1/c", "share_of_atoms": 0.636, "formation_energy_eV_per_atom": -3.359, "structure_is_from": "the Materials Project"}, {"formula": "FeF3", "space_group": "R-3c", "share_of_atoms": 0.364, "formation_energy_eV_per_atom": -2.638, "structure_is_from": "the Materials Project"}], "energy_above_that_mixture_meV_per_atom": 4}, "notes_on_the_results": {"notes": ["Through its 10 F, Ba shares faces with 2 Fe, edges with 4 Ba, and corners with 6 Fe. Through its 6 F, Fe shares a face with 1 Ba, and corners with 3 Ba and 4 Fe (Fe–F–Fe 136 to 138°).", "The relaxed crystal is itself among the listed phases, one built by analogy with a form of BaSc₂F₈.", "Occupations of the d shells' natural orbitals, out of 1 for each spin, with U = 2.5 eV on Fe: Fe, majority 0.99 × 5 and minority 0.21, 0.19, 0.08 × 3.", "The band gap is direct, at the zone-boundary point k = (0.5, 0.5, −0.5). Here k is in the reciprocal axes of the conventional cell."]}, "run_times": {"relaxation_and_ground_state": ["The learned potential PET-OMat, first guess at the structure, which DFT may not use (11 atoms): 8 s on 4 vCPUs (AMD EPYC).", "r²SCAN+U single point, 13 runs: from 15 s (11 atoms, 60 k-points, light settings) to 32 s (22 atoms, 36 k-points, spin-polarised, light settings) on 4 vCPUs (AMD EPYC), summing to 4.7 min.", "r²SCAN+U single point, 3 runs (spin-polarised): from 13 s (22 atoms, 36 k-points, light settings) to 22 s (11 atoms, 240 k-points) on 16 vCPUs (AMD EPYC), summing to 50 s.", "r²SCAN+U relaxation, 2 runs (11 atoms, 60 k-points, spin-polarised, 5 steps): 11 to 12 s each on 16 vCPUs (AMD EPYC).", "r²SCAN+U single point with band energies, 2 runs (11 atoms, 240 k-points, spin-polarised): 28 s (bands at 76 k-points) and 45 s (bands at 242 k-points) on 16 vCPUs (AMD EPYC).", "Together these used 58 vCPU-minutes."]}}